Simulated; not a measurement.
{"formula": "NdBi", "space_group": "Fm-3m", "property": "surface energy and work function", "of": {"face": "(1 1 0)", "termination": "half a plane of NdBi, with NdBi at 2.29 Å beneath it as cut"}, "method": {"name": "r²SCAN+rVV10 on a slab", "program": "our DFT code", "known_error": "In our r²SCAN tests, work functions were 0.2 eV too low on average and up to 0.7 (37 faces of 16 crystals), and five elements' mean surface energies within 21% of measurement; compounds' are untested."}, "notes": ["The surface stress is rough: in our test on one face of a metal, it went from 0.8 to 1.9 N/m with the mesh and the thickness.", "The cut leaves half of one plane on each side, and a face that ends in a whole plane can have very different values.", "The cut breaks 13.5 Nd–Bi (3.24 Å) bonds per nm², for the two new faces together.", "The slab is bare and stoichiometric. A learned potential (PET-OMat) chose its cut and starting positions, from which r²SCAN+rVV10 relaxed it. A reconstruction may have been missed, and no other thickness was tried.", "The values leave out spin–orbit coupling.", "The remaining notes are on the crystal's structure and ground state.", "Nd is calculated as trivalent, with its 4f electrons held in the core, so their moment and levels are left out. Its PAW file is pslibrary's, regenerated with an added f projector that was set by agreement with VASP.", "The ground state's values with spin–orbit coupling are our DFT code's without it, plus the changes that VASP finds in r²SCAN, since our DFT code can't add it with our PAW files that hold 4f electrons in the core."], "structure": {"cell": {"a": 6.47}, "sites": [["Nd", "4a", 0, 0, 0], ["Bi", "4b", 0.5, 0.5, 0.5]], "relaxed_in": "r²SCAN+rVV10", "starting_structure": "a measured one from the Crystallography Open Database", "slab": {"atoms": 28, "thickness_A": 16.0, "surface_cell": {"a": 6.47, "b": 9.15, "gamma": 90.0}}}, "values": {"surface_energy_J_per_m2": 0.98, "work_function_eV": 3.95, "tensile_surface_stress_averaged_over_directions_N_per_m": 0.5, "outer_atoms_move_out_from_slab_middle_A": {"Nd": -0.26, "Bi": 0.03}}, "ground_state": {"method": "r²SCAN+rVV10", "program": "our DFT code", "energy_above_hull_meV_per_atom": 0, "magnetic_order_without_4f_moments": "none"}, "notes_on_the_results": {"notes": ["Another cut of this face gives 1.15 J/m²."]}, "run_times": {"this_property": ["The learned potential PET-OMat, first guess at the structure, which DFT may not use (2 atoms): 7 s on 4 vCPUs (Intel Xeon).", "The learned potential PET-OMat, screening and relaxations of candidate slabs, 3 runs (at most 112 atoms): from 21 s (1 face) to 29 s (8 faces) on 16 vCPUs (Intel Xeon), summing to 72 s.", "Our DFT code, r²SCAN+rVV10 relaxation in a fixed cell (10 atoms, 64 k-points, cell with vacuum, 4 steps): 67 s on 4 vCPUs (Intel Xeon).", "Our DFT code, r²SCAN+rVV10 relaxation in a fixed cell, 4 runs (cell with vacuum, 4 steps): from 17 s (16 atoms, 40 k-points) to 32 s (28 atoms, 24 k-points) on 16 vCPUs (AMD EPYC), summing to 99 s.", "Our DFT code, r²SCAN+rVV10 single point, 5 runs: from 16 s (2 atoms, 3,024 k-points) to 56 s (4 atoms, 1,512 k-points) on 4 vCPUs, summing to 3.2 min.", "Our DFT code, r²SCAN+rVV10 single point, 4 runs (cell with vacuum): from 18 s (14 atoms, 108 k-points) to 52 s (28 atoms, 54 k-points) on 16 vCPUs (AMD EPYC), summing to 2.2 min.", "Together these used 99 vCPU-minutes.", "These runs were for 5 cuts of its faces together."]}}